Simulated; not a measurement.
{"formula": "SnAs2Se4", "space_group": "Cmcm", "property": "Mössbauer parameters", "of": {"nucleus": "119Sn"}, "method": {"name": "r²SCAN", "program": "dft", "known_error": "In our tests its isomer shifts missed 27 measured ones by 0.12 mm/s on average, and its splittings were typically a quarter off, and too large for tin(II)."}, "notes": ["The parameters are for atoms at rest. Velocities are for the γ ray of 23.87 keV. The splitting has the sign of eQVzz, for the excited level's tabulated quadrupole moment Q of −132 mb (Stone, IAEA, INDC(NDS)-0833, 2021).", "The isomer shift is against CaSnO₃ or SnO₂, from the density at the nucleus by a straight line that is fitted to the measured shifts of 27 sites. How well it ranks similar crystals hasn't been tested.", "Spin–orbit coupling is left out, which can move the gradients at and beside Sn. In our tests it moved some heavy elements' by next to nothing, and Bi's in Bi₂Se₃ by over half."], "caution": "The crystal's structure or ground state is in some doubt; see the notes after the results.", "values": {"sites": {"Sn": {"isomer_shift_mm_per_s": 3.45, "quadrupole_splitting_mm_per_s": -2.1, "Vzz_1e21_V_per_m2": 24.6, "asymmetry": 0.45, "Vzz_axis": "along c"}}}, "structure": {"cell": {"a": 3.886, "b": 12.966, "c": 13.737}, "sites": [["Sn", "4c", 0, 0.067, 0.25], ["As", "8f", 0, 0.3564, 0.0534], ["Se", "4a", 0, 0, 0], ["Se", "4c", 0, 0.4234, 0.25], ["Se", "8f", 0, 0.2691, 0.6122]], "relaxed_in": "r²SCAN", "starting_structure": "a calculated one from the Alexandria database"}, "ground_state": {"method": "r²SCAN", "program": "dft", "energy_above_hull_meV_per_atom": 108, "magnetic_order": "none"}, "notes_on_the_results": {"notes": ["By Löwdin's projections, Sn's valence shell holds 1.85 s and 1.77 p electrons, of which the p orbital along the axis of Vzz holds 0.48 electrons, and the two across it 0.65 each on average. These counts move charge from anions to cations, so they compare only between sites with like neighbours, and to about 0.03 electron. In our tests an imbalance of under 0.2 electron followed the gradient poorly. In a few test crystals an s electron was worth about +3.6 mm/s of shift, and a p electron −0.4.", "The remaining notes are on the crystal's structure and ground state.", "In r²SCAN, a gap as narrow as this crystal's is often half the real one, or less."]}, "run_times": {"this_property": ["r²SCAN single point with electric field gradients, 2 runs (14 atoms): 15 s (324 k-points) and 18 s (576 k-points) on 16 vCPUs (AMD EPYC).", "r²SCAN single point (14 atoms, 324 k-points): 21 s on 16 vCPUs (AMD EPYC).", "Together these used 14 vCPU-minutes."]}}